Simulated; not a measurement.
{"formula": "Rb2Te2", "space_group": "P-62m", "property": "band gap under pressure", "method": {"name": "r²SCAN+rVV10, from cells of slightly less and more volume with the shape and atoms relaxed, at 0 K", "program": "dft", "known_error": "In our tests of r²SCAN on nine mostly stiff crystals without moments, the gap's dE/d ln V was on average 1.0 eV from the measured one and its dE/dP 7 meV per GPa, though a soft crystal's error per GPa can be many times that."}, "notes": ["The slopes leave out spin–orbit coupling, which can change them.", "The remaining notes are on the crystal's structure and ground state.", "A real form can lie above another if it is made at high pressure or temperature. DFT can also misrank two forms, as r²SCAN puts rutile above anatase, and hcp Co above bcc.", "Without spin–orbit coupling, a narrow gap in r²SCAN+rVV10 of a compound of Sb, Te, Hg or Tl can be too wide as well as too narrow.", "With spin–orbit coupling a gap in r²SCAN+rVV10 is usually too narrow, so it needn't be nearer the real one than the gap without."], "caution": "Some of these results are doubtful; see the notes after them.", "structure": {"cell": {"a": 9.911, "c": 6.579}, "sites": [["Rb", "3f", 0.3192, 0, 0], ["Rb", "3g", 0.6531, 0, 0.5], ["Te", "2e", 0, 0, 0.2876], ["Te", "4h", "1/3", "2/3", 0.2135]], "relaxed_in": "r²SCAN+rVV10", "starting_structure": "a calculated one from the Materials Project"}, "values": {"gap_slope_with_pressure_meV_per_GPa": -103, "gap_slope_with_log_volume_eV": 1.45, "least_direct_gap_slope_with_log_volume_eV": 0.08, "hydrostatic_bulk_modulus_GPa": 14.1}, "ground_state": {"method": "r²SCAN+rVV10", "program": "dft", "energy_above_hull_meV_per_atom": 31, "band_gap_eV": 0.7, "band_gap_with_spin_orbit_eV": 0.47, "magnetic_order": "none"}, "notes_on_the_results": {"notes": ["With 2% less and more volume (steps of 0.02 in ln V), and the shape and atoms relaxed, the pressure changes by +0.30 and −0.27 GPa, which is a bulk modulus of 14.1 GPa. Each 1% of volume changes a by 0.29% and c by 0.43%.", "The r²SCAN+rVV10 gap changes by −29 meV when squeezed and by +29 meV when stretched, so dE/d ln V is 1.45 eV and dE/dP is −103.0 meV per GPa.", "The least direct gap changes by −1 meV when squeezed and by +2 meV when stretched, so its dE/d ln V is 0.08 eV and its dE/dP is −5.5 meV per GPa.", "A slope of under 1 eV in the volume is within the method's error, so even its sign is unsure.", "The remaining notes are on the crystal's structure and ground state.", "The crystal lies 31 meV per atom above another structure of this formula, one from the Materials Project in space group Pbam."]}, "run_times": {"this_property": ["r²SCAN+rVV10 relaxation in a fixed cell, 7 runs (12 atoms, 96 k-points): from 11 s (1 step) to 21 s (4 steps) on 16 vCPUs (AMD EPYC), summing to 1.7 min.", "r²SCAN+rVV10 single point with band energies, 3 runs (12 atoms, 80 k-points, bands at 27 k-points): 11 to 13 s each on 16 vCPUs (AMD EPYC), summing to 37 s.", "Together these used 37 vCPU-minutes."]}}